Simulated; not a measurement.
{"formula": "La7CoCl12", "space_group": "R-3", "property": "electric field gradients and quadrupole couplings", "method": {"name": "r²SCAN+rVV10", "program": "dft", "known_error": "In our tests on 74 crystals, 83 quadrupole couplings of various elements lay typically 10% from the measured ones, and within 25% four times in five, though small ones can be far off."}, "notes": ["The gradients are for atoms at rest. Vzz is the tensor's principal value of largest size. A coupling is the size of eQVzz/h, for the isotope's tabulated quadrupole moment Q (Stone, IAEA, INDC(NDS)-0833, 2021). A site's number counts its element's sites in the structure's order."], "caution": "Some of these results are doubtful; see the notes after them.", "values": {"sites": {"La1": {"Vzz_1e21_V_per_m2": -5.82, "asymmetry": 0.0, "isotope": "139La", "quadrupole_coupling_size_MHz": 29.0, "highest_NQR_line_MHz": 6.21}, "La2": {"Vzz_1e21_V_per_m2": -9.42, "asymmetry": 0.43, "isotope": "139La", "quadrupole_coupling_size_MHz": 46.9, "highest_NQR_line_MHz": 9.86}, "Co": {"Vzz_1e21_V_per_m2": 0.37, "asymmetry": 0.0, "isotope": "59Co", "quadrupole_coupling_size_MHz": 3.73, "highest_NQR_line_MHz": 0.798}, "Cl1": {"Vzz_1e21_V_per_m2": -2.53, "asymmetry": 0.91, "Vzz_axis": "at 84° to its shortest bond (to La)", "isotope": "35Cl", "quadrupole_coupling_size_MHz": 5.0, "highest_NQR_line_MHz": 2.82}, "Cl2": {"Vzz_1e21_V_per_m2": 1.31, "asymmetry": 0.5, "Vzz_axis": "at 16° to its shortest bond (to La)", "isotope": "35Cl", "quadrupole_coupling_size_MHz": 2.59, "highest_NQR_line_MHz": 1.35}}}, "structure": {"cell": {"a": 14.703, "c": 10.62}, "sites": [["La", "3a", 0, 0, 0], ["La", "18f", 0.0333, 0.1675, 0.3525], ["Co", "3b", 0, 0, 0.5], ["Cl", "18f", 0.0214, 0.5771, 0.1561], ["Cl", "18f", 0.0361, 0.1656, 0.8356]], "relaxed_in": "r²SCAN+rVV10", "starting_structure": "a calculated one from the Alexandria database"}, "ground_state": {"method": "r²SCAN+rVV10", "program": "dft", "energy_above_hull_meV_per_atom": 109, "magnetic_order": "none"}, "notes_on_the_results": {"notes": ["By Löwdin's projections, Cl1's p orbital along the axis of Vzz holds 1.87 electrons, and the two across it 1.79 each on average; Cl2's p orbital along the axis of Vzz holds 1.79 electrons, and the two across it 1.82 each on average. These counts move charge from anions to cations, so they compare only between sites with like neighbours, and to about 0.03 electron. In our tests an imbalance of under 0.2 electron followed the gradient poorly.", "Where the asymmetry is near 1, Vzz's sign and axis say little.", "The remaining notes are on the crystal's structure and ground state.", "In r²SCAN+rVV10, a gap as narrow as this crystal's is often half the real one, or less."]}, "run_times": {"this_property": ["r²SCAN+rVV10 single point with electric field gradients (20 atoms, 4×4×4 k-mesh): 31 s on 16 vCPUs (Intel Xeon).", "r²SCAN+rVV10 single point (20 atoms, 4×4×4 k-mesh): 41 s on 16 vCPUs (Intel Xeon).", "Together these used 19 vCPU-minutes."]}}